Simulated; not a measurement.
{"formula": "Sc2ZrInO", "space_group": "P4/mmm", "property": "optical response and colour of a metal", "method": {"name": "r²SCAN", "program": "dft", "known_error": "In our tests on 21 metals, its reflectance near 633 nm missed the measured one by 4 percentage points in the median, but by 19 to 28 in copper, TiN and AuAl₂, and in an earlier test by 38 in VN."}, "notes": ["The spectrum is that of independent particles, without local fields or spin–orbit coupling. The free electrons' damping isn't calculated, but taken as 0.1 eV. The transitions between bands are smeared by 0.1 eV, and their lifetimes, which would smooth peaks and dips, are left out.", "A reflectance is a flat surface's at normal incidence, and the colour is that of its mirror reflection in daylight. They and ε are means over polarisations. The film is free-standing and has that mean ε, and the sunlight is AM1.5G. The sphere is far smaller than the wavelength, and a value for a range is a mean over photon energy. The dip is the lowest clear local minimum from 390 to 750 nm, and its place is only rough.", "These are the figures of the magnetic order that is given, and can change much with that order. The plasma energy and colour can be far off if the moments are false.", "The lowest plasmon is taken as the first energy at which ε₁ rises through zero with an ε₂ under 2, or under 5 if that zero is sharp. The strongest peak of energy loss can lie far higher. Over 8 eV ε₁ often grazes zero, so the plasmon can be many eV wide, and another zero could have counted. Its energy hasn't been tested against measurement."], "caution": "The crystal's structure or ground state is in some doubt; see the notes after the results.", "structure": {"cell": {"a": 4.368, "c": 4.641}, "sites": [["Sc", "2e", 0, 0.5, 0.5], ["Zr", "1a", 0, 0, 0], ["In", "1c", 0.5, 0.5, 0], ["O", "1b", 0, 0, 0.5]], "relaxed_in": "r²SCAN", "starting_structure": "a calculated one from the Alexandria database"}, "values": {"unscreened_plasma_energy_of_free_electrons_eV": 3.19, "least_unscreened_plasma_energy_over_polarisations_eV": 3.02, "polarisation_of_plasmon_and_onset": "along c", "lowest_plasmon_eV": 8.08, "interband_onset_eV": null, "reflectance_percent": {"450 nm": 54, "550 nm": 51, "633 nm": 56, "650 nm": 56}, "permittivity_at_633_nm": {"ε1": 0.46, "ε2": 24}, "dip_in_reflectance": {"wavelength_nm": 530, "reflectance_percent": 50}, "interband_ε2": {"0.5 eV": 36, "0.75 eV": 25, "1 eV": 22, "1.25 eV": 19, "1.5 eV": 19, "2 eV": 22, "3 eV": 11, "5 eV": 6.2}, "colour_CIELAB": {"L*": 78, "a*": 4, "b*": -2, "C*": 4}, "sunlight_absorbed_by_an_opaque_piece_percent": 47, "daylight_through_a_10_nm_film_percent": 24, "width_of_hyperbolic_range_eV": 0.0, "absorption_of_a_small_sphere_in_water_um2_per_um3": {"400 to 700 nm": 16, "700 to 1350 nm": 5.4}, "mean_interband_ε2_from_800_to_2500_nm": 23}, "ground_state": {"method": "r²SCAN", "program": "dft", "energy_above_hull_meV_per_atom": 78, "magnetic_order": "ferromagnetic", "kind_of_order_is_decided_in_this_method": false}, "notes_on_the_results": {"notes": ["The free electrons' plasma energy is 3.19 eV (3.0 across c and 3.5 along c). The plasmon is given for light polarised along c, where the crystal conducts best. That polarisation's ε₁ first rises through zero at 1.40 eV, but with an ε₂ of 17 that is too damped to count as a plasmon. The lowest zero that is sharp, or has little loss, is the plasmon at 8.08 eV.", "Up to 8 eV, the mean ε₂ of the transitions between bands has local peaks of 26 at 1.8 eV, 9.1 at 4.2 eV and 8.9 at 5.6 eV. For light polarised along c, the ε₂ of the transitions between bands is already over 1 at 0.3 eV, the lowest energy that is looked at, so no onset is given. A clear window, in which it stays under 1 just above the plasmon, is looked for only where the plasmon lies under 5 eV.", "At 633 nm, by axis, ε is −0.28 + 26i across c and 2.0 + 18i along c. Depending on the polarisation, it reflects 58% across c and 50% along c, a contrast of 8 points.", "Between 0.5 and 5 eV, a small sphere of it in water absorbs with its most prominent peak at 4.76 eV, where its cross-section for each volume is 69 μm² per μm³ and ε is −0.93 + 5.9i for the polarisation that absorbs most. The sphere's plasmon needs ε₁ near −3.5 and a small ε₂.", "From 0.75 eV to 1.39 eV, ε₁ is negative for one polarisation and positive for another, and that is the widest of several such stretches. But to count as hyperbolic it has to be larger in size than ε₂ in both, and no such range is 0.05 eV wide. Within that stretch it comes nearest at 0.85 eV, where ε is 3.8 + 23i across c and −4.6 + 28i along c.", "The remaining notes are on the crystal's structure and ground state.", "DFT often gives a metal weak moments that the real one lacks, so this one's may not be real."]}, "run_times": {"this_property": ["r²SCAN single point with independent-particle optics (5 atoms, 1,024 k-points, 69 bands, k·p interpolation between the k-points, spin-polarised): 80 s on 4 vCPUs (AMD EPYC)."]}}